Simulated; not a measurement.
{"title": "Mg(C₅H₅)₂(g) → MgC₅H₅* + C₅H₅*, at two bonded surface atoms (bare Ga and bare P) on GaP(110)", "sort": "dissociative adsorption", "process": "epitaxy on GaP from the vapour, or its doping, pretreatment or contamination", "equation": "Mg(C₅H₅)₂(g) → MgC₅H₅* + C₅H₅*", "surface": "GaP(110): unreconstructed, and the face of cleavage rather than the usual one of growth. It is clean. The site is two bonded surface atoms (Ga and P), which are bare. In the equation, * marks a group on the surface.", "molecules": ["magnesocene"], "series": [{"series": "dissociative adsorption, as the reaction changes (crystal: GaP; face: (110); cover of the other sites: none; at two bonded surface atoms (bare Ga and bare P))", "what_changes": "the reaction", "here": "Mg(C₅H₅)₂(g) → MgC₅H₅* + C₅H₅*"}, {"series": "dissociative adsorption, as the crystal changes (reaction: Mg(C₅H₅)₂(g) → MgC₅H₅* + C₅H₅*; face: (110); cover of the other sites: none; site: two bonded surface atoms)", "what_changes": "the crystal", "here": "GaP, at two bonded surface atoms (bare Ga and bare P)"}, {"series": "dissociative adsorption, as the site changes (reaction: Mg(C₅H₅)₂(g) → MgC₅H₅* + C₅H₅*; crystal: GaP; face: (110); cover of the other sites: none)", "what_changes": "the site", "here": "at two bonded surface atoms (bare Ga and bare P)"}], "method": {"slab": "The slab has 5 atomic layers, and was built at the bulk's r²SCAN+rVV10 lattice constants. Its lowest layer is held, as is the underside's ending of H. The top's reconstruction and cover were chosen, and weren't tested against others. For this record DFT relaxed all but the 24 held atoms of the slab's 72 (Ga₃₀P₃₀H₁₂), in a periodic cell of 11.53 by 10.87 Å at 90° (1.25 nm²) that is 27.5 Å high.", "dft": "Plane-wave PAW DFT in our DFT code, with a cutoff of 510 eV (around which the plane waves fade out), a 2×2 mesh of k-points shifted from Γ by 0.5 and 0.5 of a step, Gaussian smearing of 0.02 eV and a dipole correction. Each gas is one molecule in a box, at the same cutoff. Structures were converged on r²SCAN+rVV10's own forces, to 0.03 eV/Å unless a doubt says otherwise, by our optimiser, in which a learned potential only chooses the next point. Each energy is then a single point with a search for lower electronic states, magnetic ones included. The values in HSE06-D3(BJ), rev-vdW-DF2, RPBE and ωB97M-V are such single points on r²SCAN+rVV10's structures, and not those methods' own minima or saddles. RPBE has no dispersion term, so can put a state that dispersion binds, as it does a large adsorbed molecule, far too high.", "search": "Paths were searched with the potential PET-MAD (PET-MAD-S 1.6, learned from r²SCAN without spin), with D3(BJ) added. From 2 choices of reacting atoms it relaxed 107 poses with the bonds half made, tried to climb from 19 of them to saddles, and drove the bonds from 26 other starts, and found 18 paths, repeats included. The choices were of these sorts: MgC₅H₅ goes to the Ga atom and C₅H₅ to the P atom; MgC₅H₅ goes to the P atom and C₅H₅ to the Ga atom. One of the lowest paths was then tried in DFT. Each saddle has a negative curvature in DFT, and was followed down on both sides. A lower path, or another reaction altogether, may exist. Any barrier between the gas and the path's start wasn't searched for in DFT.", "zero_point_terms": "They are harmonic, from the vibrations of 17 atoms at and around the reacting bonds, with all the others held. Each is for r²SCAN+rVV10's own states, and needn't suit a method whose value is between others. None is given for a value whose free molecule isn't wholly among those atoms.", "warnings": "The optimiser's points go through the program's interface for dynamics, which can warn of a trajectory's energy whenever the search jumps to an unrelated structure. A real change of electronic state at a given structure shows against its single point, and is then listed as a doubt."}, "known_errors": ["This sort of step missed our check against measurements. Against 3 measured activation energies of hydrides' and HCl's sticking on Si(001) and Ge(001), with zero-point terms added and the lowest of our mechanisms for each, r²SCAN+rVV10 was off by 0.33 eV on average (98% of their mean size), and too low in each. On the same structures the error was 0.26 eV (77%) in HSE06-D3(BJ), 0.21 eV (62%) in rev-vdW-DF2, 0.19 eV (57%) in RPBE. An apparent activation energy of sticking is only a rough measure of the saddle's energy from the gas.", "In 94 random steps of this kind, a second search with two to four times the tries found a path more than 0.1 eV lower, or one with no barrier, in 6, where barriers averaged 1.0 eV. Six slower ones hadn't ended, and neither search can find a mechanism that wasn't among its routes.", "On our structures, mostly of non-metals, VASP's single points repeated 133 of r²SCAN+rVV10's barriers to 0.008 eV on average (1% of their mean size), and 159 reaction energies to 0.012 eV (1%). A finer k-mesh moved such values by under 0.01 eV on average (under 1%), and by 0.17 eV at most.", "Energies are electronic ones, extrapolated to no smearing, with no zero-point, thermal or entropy terms and no spin–orbit coupling. They hold for this slab and coverage, and the slab's size wasn't varied for this case."], "reacting_bonds": {"site_and_mechanism": "MgC₅H₅ goes to the P atom and C₅H₅ to the Ga atom", "bonds_to_form": ["Mg73–P2", "C74–Ga5"], "bonds_to_break": ["Mg73–C74", "Mg73–C75", "Mg73–C76", "Mg73–C77", "Mg73–C78"]}, "outcome": "One saddle was found on the path.", "values": [{"quantity": "barrier"}, {"quantity": "saddle's energy from the gas", "definition": "The energy of the saddle less that of the reactants apart. It's negative where the saddle lies below the gas's level.", "eV": {"r²SCAN+rVV10": 0.03, "HSE06-D3(BJ)": -0.21, "rev-vdW-DF2": 0.05, "RPBE": 0.96, "ωB97M-V": 0.01}, "agreement": "The slab's 4 methods with dispersion disagree on the sign, and span 0.26 eV."}, {"quantity": "reverse barrier"}, {"quantity": "largest rise"}, {"quantity": "adsorption energy", "definition": "The energy of the adsorbed complex less that of the reactants apart. It's negative where the gas binds, before it reacts. In that state a ligand has slipped on its centre (Mg73–C84, Mg73–C87 and Mg73–C88 parted). Only places near the reacting sites were searched.", "eV": {"r²SCAN+rVV10": -1.21, "HSE06-D3(BJ)": -1.51, "rev-vdW-DF2": -1.06, "RPBE": 0.23, "ωB97M-V": -1.28}, "agreement": "The slab's 4 methods with dispersion agree on the sign, and span 0.45 eV, or 37% of r²SCAN+rVV10's value. RPBE, without dispersion, has the opposite sign to r²SCAN+rVV10."}, {"quantity": "reaction energy", "definition": "The energy of the path's end less that of the reactants apart. It's negative where the step releases energy. The product is the minimum in which this path ends, and may not be the lowest.", "eV": {"r²SCAN+rVV10": -0.64, "HSE06-D3(BJ)": -1.03, "rev-vdW-DF2": -0.56, "RPBE": 0.67, "ωB97M-V": -0.69}, "agreement": "The slab's 4 methods with dispersion agree on the sign, and span 0.47 eV, or 73% of r²SCAN+rVV10's value. RPBE, without dispersion, has the opposite sign to r²SCAN+rVV10."}], "notes": ["Mg73–C74 and Mg73–C78 parted between intermediate 1 and the path's end, along a rough scan that rose by 0.01 eV at most and stayed below the highest saddle.", "Where two minima follow each other on the path, the saddle between them wasn't located. They can differ in conformation or in bonding."], "states": {"about": "All of these are r²SCAN+rVV10's, unless a key names another method. An atom's number is its place in the cell, and a bonded neighbour is any atom within about 1.3 times the sum of the covalent radii, which at a saddle can be a mere contact. Energies count from the surface before the step, with any arriving gas far away. An imaginary wavenumber is from DFT's curvature along a direction that the optimiser's model gave, so its size is a lower limit. A slab's gap and edges are those of the whole thin slab at its k-points, surface states and underside included, so they aren't the material's own. Those points omit Γ, so they can overstate even the slab's gap, and serve only to compare states. Where a molecule has no bound empty level, its LUMO is a state of its box. The dipole is the whole cell's, and is positive where its positive end is on top.", "in_order": [{"state": "the surface before the step", "is": "a minimum", "bonded_neighbours_Å": {"P2": "Ga5 2.31, Ga4 2.31, Ga14 2.37", "Ga5": "P2 2.31, P3 2.31, P17 2.32"}, "bader_charges_e": {"P2": -0.8, "Ga5": 0.84}, "gap_eV": {"r²SCAN+rVV10": 1.87, "HSE06-D3(BJ)": 2.34}, "band_edges_from_the_vacuum_eV": {"r²SCAN+rVV10": {"highest_filled": -5.8, "lowest_empty": -3.92}, "HSE06-D3(BJ)": {"highest_filled": -6.03, "lowest_empty": -3.69}}, "dipole_e_Å": -0.25}, {"state": "the arriving gas", "is": "a molecule of MgC₁₀H₁₀", "lengths_Å": {"Mg73–C74": 2.32, "Mg73–C75": 2.32, "Mg73–C76": 2.32, "Mg73–C77": 2.32, "Mg73–C78": 2.32}, "bonded_neighbours_Å": {"Mg73": "10 C at 2.32 to 2.32", "C74": "H79 1.08, C78 1.42, C75 1.42, Mg73 2.32", "C75": "H80 1.08, C76 1.42, C74 1.42, Mg73 2.32", "C76": "H81 1.08, C75 1.42, C77 1.42, Mg73 2.32", "C77": "H82 1.08, C78 1.42, C76 1.42, Mg73 2.32", "C78": "H83 1.08, C74 1.42, C77 1.42, Mg73 2.32"}, "bader_charges_e": {"Mg73": 1.71, "C74": -0.2, "C75": -0.2, "C76": -0.2, "C77": -0.2, "C78": -0.2}, "homo_lumo_gap_eV": {"r²SCAN+rVV10": 5.24, "HSE06-D3(BJ)": 5.37}}, {"state": "the adsorbed complex", "is": "a minimum off the path, the lowest that was found with the gas whole, which may lie at another site", "energy_eV": -1.21, "lengths_Å": {"Mg73–C74": 2.35, "Mg73–C75": 2.35, "Mg73–C76": 2.34, "Mg73–C77": 2.35, "Mg73–C78": 2.34, "Mg73–P2": 2.54, "C88–Ga5": 2.16}, "bonded_neighbours_Å": {"P2": "Ga4 2.31, Ga14 2.34, Ga5 2.35, Mg73 2.54", "Ga5": "C88 2.16, P2 2.35, P3 2.36, P17 2.37", "Mg73": "C76 2.34, C78 2.34, C77 2.35, C74 2.35, C75 2.35, C86 2.42, C85 2.47, P2 2.54", "C74": "H79 1.08, C75 1.42, C78 1.42, Mg73 2.35", "C75": "H80 1.08, C74 1.42, C76 1.42, Mg73 2.35", "C76": "H81 1.08, C75 1.42, C77 1.42, Mg73 2.34", "C77": "H82 1.08, C78 1.42, C76 1.42, Mg73 2.35", "C78": "H83 1.08, C77 1.42, C74 1.42, Mg73 2.34", "C88": "H93 1.09, C84 1.44, C87 1.44, Ga5 2.16"}, "bader_charges_e": {"P2": -1.14, "Ga5": 0.99, "Mg73": 1.68, "C74": -0.21, "C75": -0.19, "C76": -0.2, "C77": -0.18, "C78": -0.2, "C88": -0.29, "sum over the atoms from the gas": 0.24}, "gap_eV": {"r²SCAN+rVV10": 1.9, "HSE06-D3(BJ)": 2.38}, "dipole_e_Å": 0.06, "other_bonds_since_the_reactants": "Ga5–C88 formed, and Mg73–C84, Mg73–C87 and Mg73–C88 parted"}, {"state": "the path's start", "is": "a minimum", "energy_eV": -0.86, "lengths_Å": {"Mg73–P2": 5.72, "C74–Ga5": 2.96, "Mg73–C74": 2.37, "Mg73–C75": 2.4, "Mg73–C76": 2.37, "Mg73–C77": 2.31, "Mg73–C78": 2.34}, "other_bonds_since_the_reactants": "Ga5–C78 formed"}, {"state": "the saddle", "is": "a saddle", "energy_eV": 0.03, "lengths_Å": {"Mg73–P2": 2.79, "C74–Ga5": 2.78, "Mg73–C74": 2.3, "Mg73–C75": 3.11, "Mg73–C76": 3.51, "Mg73–C77": 3.11, "Mg73–C78": 2.29}, "angles_deg": {"C74–Mg73–P2": 81, "C75–Mg73–P2": 106, "C76–Mg73–P2": 116, "C77–Mg73–P2": 104, "C78–Mg73–P2": 80, "Mg73–C74–Ga5": 100}, "imaginary_wavenumber_per_cm": 47, "bonded_neighbours_Å": {"P2": "Ga4 2.32, Ga5 2.35, Ga14 2.35, Mg73 2.79", "Ga5": "P3 2.33, P17 2.33, P2 2.35", "Mg73": "C78 2.29, C86 2.30, C74 2.30, C85 2.31, C87 2.31, C84 2.33, C88 2.34, P2 2.79", "C74": "H79 1.08, C75 1.41, C78 1.46, Mg73 2.30", "C75": "H80 1.08, C76 1.40, C74 1.41", "C76": "H81 1.08, C75 1.40, C77 1.40", "C77": "H82 1.08, C76 1.40, C78 1.40", "C78": "H83 1.08, C77 1.40, C74 1.46, Mg73 2.29"}, "bader_charges_e": {"P2": -1.01, "Ga5": 0.89, "Mg73": 1.69, "C74": -0.35, "C75": -0.05, "C76": -0.04, "C77": -0.05, "C78": -0.32, "sum over the atoms from the gas": 0.08}, "gap_eV": {"r²SCAN+rVV10": 1.55, "HSE06-D3(BJ)": 2.09}, "dipole_e_Å": -0.35}, {"state": "intermediate 1", "is": "a minimum", "energy_eV": -0.34, "lengths_Å": {"Mg73–P2": 2.52, "C74–Ga5": 2.1, "Mg73–C74": 2.71, "Mg73–C75": 3.97, "Mg73–C76": 4.41, "Mg73–C77": 3.67, "Mg73–C78": 2.46}}, {"state": "the path's end", "is": "a minimum", "energy_eV": -0.64, "lengths_Å": {"Mg73–P2": 2.57, "C74–Ga5": 2.05, "Mg73–C74": 4.82, "Mg73–C75": 6.26, "Mg73–C76": 6.61, "Mg73–C77": 5.57, "Mg73–C78": 4.34}, "bonded_neighbours_Å": {"P2": "Ga4 2.29, Ga14 2.34, Ga5 2.43, Mg73 2.57", "Ga5": "C74 2.05, P3 2.40, P17 2.42, P2 2.43", "Mg73": "C86 2.31, C87 2.32, C85 2.34, C88 2.35, C84 2.37, P2 2.57, P1 2.69", "C74": "H79 1.10, C75 1.47, C78 1.47, Ga5 2.05", "C75": "H80 1.08, C76 1.36, C74 1.47", "C76": "H81 1.08, C75 1.36, C77 1.44", "C77": "H82 1.08, C78 1.36, C76 1.44", "C78": "H83 1.08, C77 1.36, C74 1.47"}, "bader_charges_e": {"P2": -1.13, "Ga5": 1.03, "Mg73": 1.66, "C74": -0.31, "C75": -0.06, "C76": -0.04, "C77": -0.03, "C78": -0.07, "sum over the atoms from the gas": 0.42}, "gap_eV": {"r²SCAN+rVV10": 1.52, "HSE06-D3(BJ)": 2.1}, "dipole_e_Å": -0.2, "other_bonds_since_the_reactants": "P1–Mg73 formed"}]}, "structures": {"about": "Positions in Å of the reacting groups and the atoms that hold them, with the vacuum along +z. The slab is periodic in its plane, so two bonded atoms may be printed a cell apart. The minima and saddles are r²SCAN+rVV10's.", "the path's start": "P1 0.01 1.12 15.15; P2 3.85 1.12 15.15; P3 7.71 1.06 15.15; Ga4 1.94 2.26 14.56; Ga5 5.81 2.38 14.82; Ga14 3.84 -0.02 13.10; P17 5.78 3.98 13.09; Mg73 6.23 4.81 18.82; C74 5.25 2.98 17.67; C75 6.21 2.42 18.53; C76 7.49 2.92 18.16; C77 7.34 3.79 17.07; C78 5.94 3.82 16.72; H79 4.19 2.81 17.69; H80 6.01 1.71 19.31; H81 8.43 2.64 18.61; H82 8.11 4.35 16.57; H83 5.47 4.59 16.12; C84 5.97 5.66 20.94; C85 7.08 6.31 20.35; C86 6.62 7.04 19.22; C87 5.22 6.85 19.12; C88 4.81 5.99 20.18; H89 5.99 5.04 21.83; H90 8.10 6.27 20.70; H91 7.22 7.64 18.56; H92 4.57 7.27 18.37; H93 3.80 5.67 20.39", "the saddle": "P1 -0.01 1.13 15.15; P2 3.83 1.16 15.06; P3 7.71 1.11 15.13; Ga4 1.88 2.28 14.53; Ga5 5.81 2.39 14.72; Ga14 3.85 -0.10 13.08; P17 5.77 4.03 13.07; Mg73 3.61 1.49 17.83; C74 5.53 2.70 17.47; C75 6.12 3.12 18.68; C76 5.39 4.20 19.17; C77 4.34 4.49 18.28; C78 4.38 3.57 17.22; H79 5.85 1.80 16.96; H80 6.95 2.63 19.16; H81 5.58 4.72 20.10; H82 3.63 5.29 18.37; H83 3.84 3.70 16.29; C84 3.27 -0.59 18.80; C85 3.55 0.35 19.83; C86 2.51 1.31 19.83; C87 1.59 0.96 18.81; C88 2.06 -0.22 18.18; H89 3.87 -1.46 18.56; H90 4.40 0.34 20.49; H91 2.43 2.16 20.50; H92 0.67 1.49 18.57; H93 1.57 -0.73 17.37", "the path's end": "P1 0.07 1.21 15.06; P2 3.77 1.16 15.00; P3 7.67 1.07 15.19; Ga4 1.94 2.40 14.42; Ga5 5.77 2.53 15.16; Ga14 3.83 -0.08 13.02; P17 5.76 3.94 13.19; Mg73 2.01 -0.03 16.45; C74 5.62 3.09 17.12; C75 6.48 4.24 17.43; C76 5.70 5.24 17.93; C77 4.34 4.78 18.01; C78 4.27 3.51 17.54; H79 5.96 2.12 17.50; H80 7.55 4.27 17.28; H81 6.05 6.23 18.22; H82 3.50 5.37 18.37; H83 3.39 2.88 17.51; C84 3.16 -1.51 17.90; C85 2.94 -0.31 18.58; C86 1.53 -0.12 18.71; C87 0.89 -1.22 18.10; C88 1.90 -2.09 17.58; H89 4.12 -1.94 17.65; H90 3.69 0.37 18.95; H91 1.04 0.70 19.20; H92 -0.18 -1.39 18.05; H93 1.73 -3.08 17.20"}, "run_times": ["relaxations with the learned potential PET-MAD and D3(BJ) (72 atoms): 25 s on 8 vCPUs (AMD EPYC).", "search for the step's paths with the learned potential PET-MAD and D3(BJ) (93 atoms): 5,951 s on 16 vCPUs (AMD EPYC).", "r²SCAN+rVV10 relaxation in our DFT code, with the learned potential PET-MAD choosing the steps, 4 runs (72 to 93 atoms): 58 to 132 s each on 16 vCPUs (AMD EPYC).", "r²SCAN+rVV10 single point in our DFT code, with a search for lower electronic states, 8 runs (72 to 93 atoms): 120 to 319 s each on 16 vCPUs (AMD EPYC, Intel Xeon).", "r²SCAN+rVV10 relaxation of a molecule in our DFT code, with the learned potential PET-MAD choosing the steps (21 atoms): 46 s on 8 vCPUs (AMD EPYC).", "r²SCAN+rVV10 single point of a molecule in our DFT code, with a search for lower electronic states (21 atoms): 45 s on 8 vCPUs (AMD EPYC).", "r²SCAN+rVV10 search for saddles and their ends in our DFT code, with the learned potential PET-MAD choosing the steps (93 atoms): 2,896 s on 16 vCPUs (Intel Xeon).", "rev-vdW-DF2 single point of a molecule in our DFT code, with a search for lower electronic states (21 atoms): 21 s on 8 vCPUs (AMD EPYC).", "RPBE single point of a molecule in our DFT code, with a search for lower electronic states (21 atoms): 12 s on 8 vCPUs (AMD EPYC).", "HSE06-D3(BJ) single point of a molecule in our DFT code, with a search for lower electronic states (21 atoms): 11 s on one H200.", "ωB97M-V single point of a molecule in our DFT code, with a search for lower electronic states (21 atoms): 17 s on one H200.", "rev-vdW-DF2 single point in our DFT code, with a search for lower electronic states (72 atoms): 95 s on 16 vCPUs (AMD EPYC).", "RPBE single point in our DFT code, with a search for lower electronic states (72 atoms): 42 s on 16 vCPUs (AMD EPYC).", "HSE06-D3(BJ) single point in our DFT code, with a search for lower electronic states (72 atoms): 17 s on one H200.", "ωB97M-V single point in our DFT code, with a search for lower electronic states (72 atoms): 40 s on one H200.", "rev-vdW-DF2 single points on 3 structures in our DFT code, with a search for lower electronic states (93 atoms): 334 s on 16 vCPUs (AMD EPYC).", "RPBE single points on 3 structures in our DFT code, with a search for lower electronic states (93 atoms): 286 s on 16 vCPUs (AMD EPYC).", "HSE06-D3(BJ) single points on 3 structures in our DFT code, with a search for lower electronic states (93 atoms): 54 s on one H200.", "ωB97M-V single points on 3 structures in our DFT code, with a search for lower electronic states (93 atoms): 133 s on one H200.", "r²SCAN+rVV10 force constants by finite differences in our DFT code, 4 runs (72 to 93 atoms): 292 to 1,801 s each on 16 vCPUs (AMD EPYC).", "r²SCAN+rVV10 force constants by finite differences in our DFT code (21 atoms): 207 s on 8 vCPUs (AMD EPYC)."]}